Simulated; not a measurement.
{"formula": "La2Pd3CuSn4", "space_group": "P-4m2", "property": "plasma frequency and Fermi velocity", "method": {"name": "r²SCAN", "program": "The DFT code and BoltzTraP2 26.3.1", "known_error": "In our tests on 28 metals, its plasma frequencies missed the measured ones by 13% in the median and were mostly too high, most of all in the magnets Fe and FeSn, at 1.7 and 2.6 times the measured."}, "notes": ["BoltzTraP2 interpolated the bands from 594 irreducible k-points. The sums over the Fermi surface are at 300 K, without spin–orbit coupling. The plasma frequency is Drude's, unscreened. All electrons are taken to have one mean free path λ, which isn't calculated. Correlations that make electrons heavier are left out."], "values": {"plasma_frequency_eV": 4.78, "rms_fermi_velocity_1e5_m_per_s": 6.74, "resistivity_times_mean_free_path_1e-16_ohm_m2": 14.9, "lowest_plasma_frequency_eV": 3.93, "highest_plasma_frequency_eV": 5.15, "resistivity_times_mean_free_path_along_best_axis_1e-16_ohm_m2": 12.8, "resistivity_times_mean_free_path_along_worst_axis_1e-16_ohm_m2": 22.0}, "structure": {"cell": {"a": 4.553, "c": 10.838}, "sites": [["La", "2g", 0, 0.5, 0.2397], ["Pd", "1a", 0, 0, 0], ["Pd", "2g", 0, 0.5, 0.6319], ["Cu", "1b", 0.5, 0.5, 0], ["Sn", "1c", 0.5, 0.5, 0.5], ["Sn", "1d", 0, 0, 0.5], ["Sn", "2g", 0, 0.5, 0.8745]], "relaxed_in": "r²SCAN", "starting_structure": "a calculated one from the Alexandria database"}, "ground_state": {"method": "r²SCAN", "program": "dft", "energy_above_hull_meV_per_atom": 4, "magnetic_order": "none"}, "notes_on_the_results": {"notes": ["The plasma frequency is 5.15 eV in the ab plane and 3.93 along c, with a root mean square of 4.78. On their own k-mesh, these sums have 0.43 states per eV and atom at the Fermi level.", "The resistivity times λ is 12.8 × 10⁻¹⁶ Ω m² in the ab plane and 22.0 along c, with a harmonic mean of 14.9."]}, "run_times": {"this_property": ["r²SCAN single point with band energies (10 atoms, 196 k-points, bands at 40 k-points): 25 s on 4 vCPUs (AMD EPYC).", "r²SCAN single point with band energies, 6 runs (10 atoms, 196 k-points): from 14 s (bands at 105 k-points) to 36 s (bands at 320 k-points) on 16 vCPUs (AMD EPYC), summing to 3.1 min.", "BoltzTraP2, band interpolation and Boltzmann transport, 4 runs (10 atoms, 6 bands): from 5 s (40 irreducible k-points) to 7 s (228 irreducible k-points) on 4 vCPUs (AMD EPYC), summing to 24 s.", "Together these used 52 vCPU-minutes."]}}